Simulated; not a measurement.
{"formula": "Na2SnSe3", "space_group": "P2_1/c", "property": "Mössbauer parameters", "of": {"nucleus": "119Sn"}, "method": {"name": "r²SCAN+rVV10", "program": "dft", "known_error": "In our tests its isomer shifts missed 27 measured ones by 0.12 mm/s on average, and its splittings were typically a quarter off, and too large for tin(II)."}, "notes": ["The parameters are for atoms at rest. Velocities are for the γ ray of 23.87 keV. The splitting has the sign of eQVzz, for the excited level's tabulated quadrupole moment Q of −132 mb (Stone, IAEA, INDC(NDS)-0833, 2021).", "The isomer shift is against CaSnO₃ or SnO₂, from the density at the nucleus by a straight line that is fitted to the measured shifts of 27 sites. How well it ranks similar crystals hasn't been tested.", "Spin–orbit coupling is left out, which can move the gradients at and beside Sn. In our tests it moved some heavy elements' by next to nothing, and Bi's in Bi₂Se₃ by over half.", "Where the asymmetry is near 1, the signs and Vzz's axis say little.", "The remaining notes are on the crystal's structure and ground state.", "The gap in r²SCAN+rVV10 is typically 20 to 30% too narrow, by our tests."], "caution": "The crystal's structure or ground state is in some doubt; see the notes after the results.", "structure": {"cell": {"a": 7.199, "b": 16.111, "c": 6.136, "beta": 112.83}, "sites": [["Na", "4e", 0.05, 0.165, 0.0113], ["Na", "4e", 0.2621, 0.5253, 0.1769], ["Sn", "4e", 0.4568, 0.1647, 0.6283], ["Se", "4e", 0.089, 0.1446, 0.5328], ["Se", "4e", 0.3011, 0.5508, 0.6787], ["Se", "4e", 0.4836, 0.6814, 0.259]], "relaxed_in": "r²SCAN+rVV10", "starting_structure": "a calculated one from the Materials Project"}, "values": {"sites": {"Sn": {"isomer_shift_mm_per_s": 1.55, "quadrupole_splitting_mm_per_s": -1.09, "Vzz_1e21_V_per_m2": 11.7, "asymmetry": 0.88, "Vzz_axis": "at 88° to its shortest bond (to Se)"}}}, "ground_state": {"method": "r²SCAN+rVV10", "program": "dft", "energy_above_hull_meV_per_atom": 28, "magnetic_order": "none"}, "notes_on_the_results": {"notes": ["By Löwdin's projections, Sn's valence shell holds 1.24 s and 2.10 p electrons, of which the p orbital along the axis of Vzz holds 0.67 electrons, and the two across it 0.72 each on average. These counts move charge from anions to cations, so they compare only between sites with like neighbours, and to about 0.03 electron. In our tests an imbalance of under 0.2 electron followed the gradient poorly. In a few test crystals an s electron was worth about +3.6 mm/s of shift, and a p electron −0.4.", "The remaining notes are on the crystal's structure and ground state.", "The crystal lies 28 meV per atom above another structure of this formula, one built by analogy with a form of Li₂SnS₃, in space group C2/c."]}, "run_times": {"this_property": ["r²SCAN+rVV10 single point with electric field gradients (24 atoms, 60 k-points): 41 s on 16 vCPUs (Intel Xeon).", "r²SCAN+rVV10 single point (24 atoms, 60 k-points): 50 s on 16 vCPUs (Intel Xeon).", "Together these used 24 vCPU-minutes."]}}